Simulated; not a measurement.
{"formula": "Tm2ZnS4", "space_group": "Pnma", "property": "relaxed structure and ground state", "method": {"name": "optB88-vdW", "program": "VASP 6.6.1", "in_general": "The crystal is relaxed with density functional theory in VASP, a plane-wave PAW code, using optB88-vdW, a nonlocal van der Waals functional, with spin. DFT starts from a learned potential's guess (PET-MAD or PET-OMat) where that lies near the starting structure, and from the starting structure too where the guess goes far. A few collinear magnetic orders are tried wherever a moment survives, and the relaxation keeps the starting symmetry unless such an order lowers it. All this is at 0 K, for perfectly ordered crystals, without zero-point energy, spin–orbit coupling or a Hubbard U. VASP gives the energies, forces and stresses, and our own optimiser moves the atoms and the cell, with the stress corrected for the finite cutoff.", "caveats": ["Tm's empty 4f level may really lie below the conduction band, and narrow the gap.", "Holding 4f in the core can leave false steps in formation energy against La and Lu, which keep it in the valence. We haven't measured them in optB88-vdW. A frozen 4f shell overstates the lanthanides' contraction. In our r²SCAN tests against measured cells, insulators' volumes were typically 2% too large with Pr or Nd and 1 to 2% too small with Dy to Tm, against 0.5% too large with Y, La or Lu.", "Our PAW files hold the 4f electrons of Tm in the core, as those of a trivalent ion, so its 4f moments and levels are left out unless a method treats that shell by name."]}, "notes": ["Tm is calculated as trivalent, with its 4f electrons held in the core, so their moment and levels are left out."], "structure": {"cell": {"a": 13.33, "b": 7.755, "c": 6.288}, "sites": [["Tm", "4a", 0, 0, 0], ["Tm", "4c", 0.2342, 0.25, 0.4958], ["Zn", "4c", 0.4079, 0.25, 0.9119], ["S", "4c", 0.0716, 0.25, 0.7452], ["S", "4c", 0.4099, 0.25, 0.2763], ["S", "8d", 0.1688, 0.5103, 0.2415]], "relaxed_in": "optB88-vdW", "starting_structure": "a measured one from the Crystallography Open Database", "before_relaxation": {"space_group": "Pnma", "cell": {"a": 13.308, "b": 7.769, "c": 6.285}, "sites": [["Tm", "4a", 0, 0, 0], ["Tm", "4c", 0.2335, 0.25, 0.4944], ["Zn", "4c", 0.4074, 0.25, 0.9141], ["S", "4c", 0.0703, 0.25, 0.745], ["S", "4c", 0.41, 0.25, 0.279], ["S", "8d", 0.1682, 0.5129, 0.2421]]}}, "values": {"volume_Å3_per_atom": 23.22, "density_g_per_cm3": 5.43, "formation_energy_eV_per_atom": -1.837, "band_gap_eV": 2.33, "least_direct_gap_eV": 2.33, "magnetic_order_without_4f_moments": "none"}, "measured": ["Measured at an unlisted temperature: a = 13.308 Å, b = 7.769 Å and c = 6.285 Å (Lemoine et al., Acta Crystallographica C, 1990; COD 9007748). The relaxed volume is the same. In the measured cell, the relaxed fractional coordinates put every atom within 0.03 Å of its measured place."], "notes_on_the_results": {"notes": ["Relaxed Tm₂ZnS₄: space group Pnma, 28 atoms in the primitive cell, 23.22 Å³ per atom, 5.43 g/cm³", "Neighbours: Tm1 has 6 S (2 at 2.68, 2 at 2.69 and 2 at 2.72 Å) [TmS₆ octahedron, angles 84 to 96°]. Tm2 has 6 S (1 at 2.68, 3 at 2.72 and 2 at 2.74 Å) [TmS₆ octahedron, angles 83 to 96°]. Zn has 4 S (1 at 2.29, 2 at 2.38 and 1 at 2.40 Å) [ZnS₄ tetrahedron, angles 102 to 117°]. S1 has 1 Zn at 2.40 Å and 3 Tm (1 at 2.68 and 2 at 2.69 Å). S2 has 1 Zn at 2.29 Å and 3 Tm (2 at 2.68 and 1 at 2.72 Å). S3 has 1 Zn at 2.38 Å and 3 Tm (2 at 2.72 and 1 at 2.74 Å). The shortest Tm–Zn distance is 3.46 Å and Tm–Tm 3.88 Å.", "Formation energy: −1.837 eV per atom, from hcp Tm (space group P6_3/mmc), hcp Zn (space group P6_3/mmc) and orthorhombic S₈ (space group Fddd).", "Holding 4f in the core can leave false steps in formation energy against La and Lu, which keep it in the valence. We haven't measured them in optB88-vdW. A frozen 4f shell overstates the lanthanides' contraction. In our r²SCAN tests against measured cells, insulators' volumes were typically 2% too large with Pr or Nd and 1 to 2% too small with Dy to Tm, against 0.5% too large with Y, La or Lu. Tm's empty 4f level may really lie below the conduction band, and narrow the gap.", "Magnetism: no moments survive from a start with parallel spins. Tm's 4f moment is left out, since its 4f electrons are held in the core.", "Band gap (optB88-vdW): 2.33 eV, direct, at Γ."]}, "run_times": {"this_calculation": ["The learned potential PET-OMat, first guess at the structure, which DFT may not use (28 atoms): 7 s on 4 vCPUs (Intel Xeon).", "VASP, optB88-vdW single point, 2 runs (28 atoms): 92 s (8 k-points, spin-polarised, light settings) and 2.4 min (36 k-points) on 32 vCPUs (Intel Xeon).", "The learned potential PET-OMat, finite-difference Hessian to precondition DFT's relaxation (28 atoms): 10 s on 4 vCPUs (Intel Xeon).", "VASP, optB88-vdW relaxation (28 atoms, 8 k-points, 3 steps): 2.4 min on 32 vCPUs (AMD EPYC).", "VASP, optB88-vdW single point with band energies (28 atoms, 18 k-points, bands at 40 k-points): 5.0 min on 32 vCPUs (Intel Xeon).", "Together these used 6.1 vCPU-hours."]}}